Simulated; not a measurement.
{"property": "hyperfine couplings of a paramagnetic defect, as ESR and ENDOR would see them", "host": "diamond", "formula": "C", "defect": "B on a site of C next to Ge on a site of C", "symbol": "B_C–Ge_C", "charge": 0, "spin_S": "1/2", "method": "Every coupling is calculated by DFT, and not measured, in the plane-wave PAW program VASP 6.6.1 (a patched build), with the tensors as in Szász, Hornos, Marsman and Gali (Phys. Rev. B 88, 075202). Each is under its method's name: the screened hybrid HSE06; DD-PBE0, an unscreened hybrid with a share of 1/ε∞ = 0.173 of exact exchange (with ε∞ from r²SCAN in our DFT code); the meta-GGA r²SCAN; or the GGA PBEsol. With less exact exchange a trapped carrier tends to spread further. The cell has 216 sites, on r²SCAN's lattice from our DFT code, with the Γ point alone, a cutoff of 400 eV and the PAW files B, C and Ge_d_GW. The starting structure and the spin came from an earlier search over sites, shapes and spins, in r²SCAN and HSE06 in our DFT code. HSE06 relaxed it at that spin, aiming at forces under 0.05 eV/Å. Each method was then made self-consistent at that one structure and spin, from HSE06's orbitals. The contact term includes VASP's perturbative term for the core's polarisation at B and C, which VASP finds with a GGA's potential in every method. It leaves out the frozen core's polarisation at Ge. The calculation is scalar-relativistic, with no spin–orbit coupling, and so has no g shift and no orbital term. It has no vibrations either. Nuclear spins, moments and abundances are from EasySpin's table, after Stone (IAEA INDC(NDS)-0658 and 0650).", "lab_check": "For nuclei other than transition-metal guests' own, the method passed its check against 73 measured couplings of 45 centres: HSE06's median error in a coupling's size was 7%, with 65 within 30%. DD-PBE0's was 7%, r²SCAN's 10% and PBEsol's 19%. HSE06's median error in 16 measured quadrupole couplings' sizes was 8%, and 58 of 71 centres had the point group of their source's model. Signs weren't checked, and many of the measured values were read from abstracts or from others' tables. Another 8 measured centres have no finished calculation.", "known_error": "In tests in HSE06 on a few centres, the largest coupling of the atom with the most spin changed by up to 7% in a cell twice as large (5 centres, in SiC, AlN, Si₃N₄ and HfO₂), by up to 3% with a higher cutoff and finer grids (9 centres), and by under 1% when relaxed further (10). In the first two of those tests, weaker couplings changed by up to 11% and 6%. All of those were at the Γ point. For five more centres in smaller cells of InGaZnO₄, In₂O₃ and ZnO, three of them at a mean-value point, the higher cutoff and finer grids changed none by over 4%. In narrower gaps the spin reaches further, and the errors are larger: for Se⁺ in Si, in PBEsol, 512 sites on a mesh changed the nearest Si's coupling by about 20%, and a weaker one by over a factor of two. Each PAW file was tested on a few small radicals or free ions, against all-electron X2C in PySCF in the same functional, with the coupling's operator by our own code. Each isotope below has VASP's error in a for the worst test with s-like spin, and for the worst with pure p or d spin, whose a comes from polarisation alone, where there was such a test. Those errors are percentages of the all-electron HSE06 value, and a positive one lies on the side away from zero. With p or d spin, much of r²SCAN's and PBEsol's difference from HSE06 in a is this error in the core's treatment, so b and the atoms' spins compare the functionals more fairly. The field gradients weren't tested in that way. Quadrupole couplings of B, Zn, Ga, Ge and In may be somewhat off. Searching 61 defects again, with three times the random moves, found a lower state at 7 of their 183 stable charges (4%).", "definitions": "Couplings are for H = S·A·I, with the state's whole spin S, and include the sign of the isotope's magnetic moment. The isotropic part a is the contact term. The axial part b is half of the dipolar principal value of largest size, so an axial tensor has a + 2b along its axis and a − b across it. At g = 2, 28.0 MHz splits a line by 1 mT. Vzz is the electric field gradient's principal value of largest size, and η is |Vxx − Vyy|/|Vzz|. In the methods other than HSE06, b and Vzz are from the principal values whose axes lie nearest to HSE06's. An atom's spin is the net spin, in electrons, of all the space that is nearer to it than to any other atom, so a vacancy's is shared among its neighbours. The parts by angular momentum are those within its PAW sphere, which misses much of a diffuse orbital and can take in some of a neighbour's. Places are in Å from the defect's middle. They and the axes are in the Cartesian frame of the primitive cell below. A small v is a vacancy.", "structure_in_HSE06": {"in_words": "One B lies 0.33 Å from a 4-fold site of C, with 3 C at 1.54 Å and 1 Ge at 1.86 Å. One Ge lies on a 4-fold site of C, with 3 C at 1.78 Å and 1 B at 1.86 Å. Those two atoms are 1.86 Å apart.", "atoms_as_element_x_y_z_spin": ["B -0.54 0.54 0.54 0.29", "Ge 0.54 -0.54 -0.54 0.19", "C -1.28 1.28 -0.59 0.03", "C -1.28 -0.59 1.28 0.03", "C 0.59 1.28 1.28 0.03", "C -0.49 -1.56 -1.56 0.03", "C 1.56 0.49 -1.56 0.03", "C 1.56 -1.56 0.49 0.03"]}, "spin_on_all_atoms_by_element": {"HSE06": {"B": 0.29, "C": 0.52, "Ge": 0.19}, "DD-PBE0": {"B": 0.28, "C": 0.53, "Ge": 0.18}, "r²SCAN": {"B": 0.27, "C": 0.55, "Ge": 0.17}, "PBEsol": {"B": 0.24, "C": 0.6, "Ge": 0.16}}, "isotopes": {"⁷³Ge": {"I": "9/2", "γ/2π_MHz/T": -1.49, "Q_barn": -0.19, "natural_abundance_percent": 7.73, "tests_on_radicals": {"with s-like spin": {"all_electron_a_in_HSE06_MHz": -209, "VASP's_error_percent": {"HSE06": -3, "r²SCAN": -4, "PBEsol": 0}}, "with pure p spin": {"all_electron_a_in_HSE06_MHz": -60.2, "VASP's_error_percent": {"HSE06": -12, "r²SCAN": -18, "PBEsol": 1}}, "VASP's_error_in_b_in_HSE06_percent": -1}}, "¹¹B": {"I": "3/2", "γ/2π_MHz/T": 13.663, "Q_barn": 0.04059, "natural_abundance_percent": 80.1, "tests_on_radicals": {"with s-like spin": {"all_electron_a_in_HSE06_MHz": 375, "VASP's_error_percent": {"HSE06": 1, "r²SCAN": 2, "PBEsol": 4}}, "with pure p spin": {"all_electron_a_in_HSE06_MHz": -22.0, "VASP's_error_percent": {"HSE06": 99, "r²SCAN": -81, "PBEsol": 5}}, "VASP's_error_in_b_in_HSE06_percent": 2}}, "¹³C": {"I": "1/2", "γ/2π_MHz/T": 10.708, "natural_abundance_percent": 1.07, "tests_on_radicals": {"with s-like spin": {"all_electron_a_in_HSE06_MHz": 288, "VASP's_error_percent": {"HSE06": 1, "r²SCAN": 9, "PBEsol": 5}}, "with pure p spin": {"all_electron_a_in_HSE06_MHz": 83.2, "VASP's_error_percent": {"HSE06": 5, "r²SCAN": 40, "PBEsol": 19}}, "VASP's_error_in_b_in_HSE06_percent": 3}}}, "about_the_shells": "No symmetry was imposed on the runs. The approximate point group has those of the crystal's operations that keep the nearby atoms within 0.07 Å (0.2 Å in a flexible network, if its bonds match), and the main spins and their couplings within 15%, in HSE06 or on a mesh if one was run. Spins and tensors are averaged over it, since the supercell and its k-point often have less symmetry than the defect. Where they split like nuclei by more than that, the group found is too low. A shell is the nuclei of one element that lie about as far from the defect's middle and whose principal values match within about 5% of the largest, by symmetry or by chance. Its values are their mean, and its place, neighbours and axis are those of one of them. Only the defect's own atoms, those with the most spin and the most strongly coupled are given, and none that lies nearly as close to the defect's image in the next cell. The values are for one frozen structure, whose spin can be gathered on fewer atoms than ESR finds. A real centre that hops or tunnels between like distortions shows their average, and one on another of the host's sites may differ.", "approximate_point_group": "C3v", "shells": [{"nucleus": "⁷³Ge", "count": 1, "role": "the defect's own", "place_Å": "0.54 -0.54 -0.54", "from_the_nearest_atom_with_the_most_spin_Å": 1.86, "neighbours": "3 C at 1.78 Å and 1 B at 1.86 Å", "spin_on_each_atom": {"HSE06": 0.189, "DD-PBE0": 0.182, "r²SCAN": 0.173, "PBEsol": 0.159}, "spin_in_its_sphere_in_HSE06": {"s": 0.02, "p": 0.21, "d": 0.013}, "isotropic_a_MHz": {"HSE06": -55.1, "DD-PBE0": -49.3, "r²SCAN": -45.7, "PBEsol": -44.1}, "axial_b_MHz": {"HSE06": -23.7, "DD-PBE0": -22.9, "r²SCAN": -21.9, "PBEsol": -20.0}, "principal_values_in_HSE06_MHz": [-103, -31.4, -31.4], "axis_of_b_in_HSE06": "-0.58 0.58 0.58", "quadrupole_coupling_eQVzz/h_MHz": {"HSE06": -51.3, "DD-PBE0": -48.0, "r²SCAN": -40.6, "PBEsol": -34.9}, "η_in_HSE06": 0.0}, {"nucleus": "¹¹B", "count": 1, "role": "the defect's own and the one with the most spin in HSE06", "place_Å": "-0.54 0.54 0.54", "neighbours": "3 C at 1.54 Å and 1 Ge at 1.86 Å", "spin_on_each_atom": {"HSE06": 0.294, "DD-PBE0": 0.284, "r²SCAN": 0.272, "PBEsol": 0.243}, "spin_in_its_sphere_in_HSE06": {"s": 0.015, "p": 0.205}, "isotropic_a_MHz": {"HSE06": 31.7, "DD-PBE0": 31.1, "r²SCAN": 52.1, "PBEsol": 26.1}, "core's_part_of_a_in_HSE06_MHz": -35.1, "axial_b_MHz": {"HSE06": 26.1, "DD-PBE0": 25.3, "r²SCAN": 24.8, "PBEsol": 21.4}, "principal_values_in_HSE06_MHz": [83.9, 5.55, 5.55], "axis_of_b_in_HSE06": "0.58 -0.58 -0.58", "quadrupole_coupling_eQVzz/h_MHz": {"HSE06": 2.18, "DD-PBE0": 2.1, "r²SCAN": 1.96, "PBEsol": 1.81}, "η_in_HSE06": 0.0}, {"nucleus": "¹³C", "count": 3, "place_Å": "-2.15 0.34 2.15", "from_the_nearest_atom_with_the_most_spin_Å": 2.29, "neighbours": "4 C at 1.53 to 1.55 Å", "spin_on_each_atom": {"HSE06": 0.042, "DD-PBE0": 0.042, "r²SCAN": 0.043, "PBEsol": 0.041}, "spin_in_its_sphere_in_HSE06": {"s": 0.004, "p": 0.027}, "isotropic_a_MHz": {"HSE06": 25.2, "DD-PBE0": 24.0, "r²SCAN": 27.3, "PBEsol": 20.2}, "core's_part_of_a_in_HSE06_MHz": -5.56, "axial_b_MHz": {"HSE06": 5.75, "DD-PBE0": 5.72, "r²SCAN": 5.91, "PBEsol": 5.42}, "principal_values_in_HSE06_MHz": [36.7, 19.6, 19.4], "axis_of_b_in_HSE06": "0.61 -0.50 -0.61"}, {"nucleus": "¹³C", "count": 3, "place_Å": "-0.49 -1.56 -1.56", "from_the_nearest_atom_with_the_most_spin_Å": 2.97, "neighbours": "3 C at 1.51 to 1.52 Å and 1 Ge at 1.78 Å", "spin_on_each_atom": {"HSE06": 0.028, "DD-PBE0": 0.028, "r²SCAN": 0.027, "PBEsol": 0.027}, "spin_in_its_sphere_in_HSE06": {"s": 0.001, "p": 0.017}, "isotropic_a_MHz": {"HSE06": 4.59, "DD-PBE0": 4.09, "r²SCAN": 5.48, "PBEsol": 2.83}, "core's_part_of_a_in_HSE06_MHz": -3.73, "axial_b_MHz": {"HSE06": 3.98, "DD-PBE0": 3.96, "r²SCAN": 4.09, "PBEsol": 3.73}, "principal_values_in_HSE06_MHz": [12.5, 0.65, 0.58], "axis_of_b_in_HSE06": "0.13 0.70 0.70"}, {"nucleus": "¹³C", "count": 3, "place_Å": "-3.03 -0.55 3.03", "from_the_nearest_atom_with_the_most_spin_Å": 3.69, "neighbours": "4 C at 1.53 to 1.54 Å", "spin_on_each_atom": {"HSE06": 0.012, "DD-PBE0": 0.013, "r²SCAN": 0.013, "PBEsol": 0.013}, "spin_in_its_sphere_in_HSE06": {"s": 0.001, "p": 0.008}, "isotropic_a_MHz": {"HSE06": 8.4, "DD-PBE0": 8.11, "r²SCAN": 9.01, "PBEsol": 7.05}, "core's_part_of_a_in_HSE06_MHz": -1.53, "axial_b_MHz": {"HSE06": 1.86, "DD-PBE0": 1.87, "r²SCAN": 1.98, "PBEsol": 1.83}, "principal_values_in_HSE06_MHz": [12.1, 6.6, 6.48], "axis_of_b_in_HSE06": "0.66 0.35 -0.66"}, {"nucleus": "¹³C", "count": 3, "place_Å": "0.53 -2.36 -2.36", "from_the_nearest_atom_with_the_most_spin_Å": 4.23, "neighbours": "4 C at 1.52 to 1.56 Å", "spin_on_each_atom": {"HSE06": 0.017, "DD-PBE0": 0.017, "r²SCAN": 0.018, "PBEsol": 0.018}, "spin_in_its_sphere_in_HSE06": {"s": 0.001, "p": 0.011}, "isotropic_a_MHz": {"HSE06": 6.5, "DD-PBE0": 6.15, "r²SCAN": 7.29, "PBEsol": 5.04}, "core's_part_of_a_in_HSE06_MHz": -2.34, "axial_b_MHz": {"HSE06": 2.45, "DD-PBE0": 2.49, "r²SCAN": 2.67, "PBEsol": 2.53}, "principal_values_in_HSE06_MHz": [11.4, 4.12, 3.98], "axis_of_b_in_HSE06": "-0.46 0.63 0.63"}, {"nucleus": "¹³C", "count": 3, "place_Å": "-1.28 1.28 -0.59", "from_the_nearest_atom_with_the_most_spin_Å": 1.54, "neighbours": "1 B at 1.54 Å and 3 C at 1.54 Å", "spin_on_each_atom": {"HSE06": 0.035, "DD-PBE0": 0.035, "r²SCAN": 0.032, "PBEsol": 0.036}, "spin_in_its_sphere_in_HSE06": {"s": 0.001, "p": 0.019}, "isotropic_a_MHz": {"HSE06": 0.57, "DD-PBE0": 0.28, "r²SCAN": 1.97, "PBEsol": 0.06}, "core's_part_of_a_in_HSE06_MHz": -4.29, "axial_b_MHz": {"HSE06": 5.08, "DD-PBE0": 5.07, "r²SCAN": 5.18, "PBEsol": 4.84}, "principal_values_in_HSE06_MHz": [10.7, -4.98, -4.02], "axis_of_b_in_HSE06": "-0.70 0.70 -0.13"}, {"nucleus": "¹³C", "count": 3, "place_Å": "3.24 -3.24 0.35", "from_the_nearest_atom_with_the_most_spin_Å": 5.35, "neighbours": "4 C at 1.52 to 1.55 Å", "spin_on_each_atom": {"HSE06": 0.006, "DD-PBE0": 0.006, "r²SCAN": 0.007, "PBEsol": 0.007}, "spin_in_its_sphere_in_HSE06": {"s": 0.001, "p": 0.004}, "isotropic_a_MHz": {"HSE06": 3.39, "DD-PBE0": 3.29, "r²SCAN": 3.7, "PBEsol": 2.88}, "core's_part_of_a_in_HSE06_MHz": -0.82, "axial_b_MHz": {"HSE06": 0.98, "DD-PBE0": 1.0, "r²SCAN": 1.11, "PBEsol": 1.07}, "principal_values_in_HSE06_MHz": [5.35, 2.47, 2.36], "axis_of_b_in_HSE06": "0.68 -0.68 0.25"}], "agreement_between_methods": {"about": "Each is against HSE06. The overlap is 1 − Σ|s − s′|/Σ(|s| + |s′|) over all atoms, and is 1 where their spins are the same. The counts and the mean are over the shells above that have a principal value of 5 MHz or more in HSE06, and the mean is of the changes' sizes, in the principal value whose axis lies nearest to that of HSE06's largest.", "DD-PBE0": {"overlap_of_the_atoms'_spins": 0.98, "shells_with_the_same_sign_of_a": "8 of 8", "same_strongest_shell": true, "mean_change_in_the_largest_principal_value_percent": 3}, "r²SCAN": {"overlap_of_the_atoms'_spins": 0.95, "shells_with_the_same_sign_of_a": "8 of 8", "same_strongest_shell": false, "mean_change_in_the_largest_principal_value_percent": 12}, "PBEsol": {"overlap_of_the_atoms'_spins": 0.91, "shells_with_the_same_sign_of_a": "8 of 8", "same_strongest_shell": true, "mean_change_in_the_largest_principal_value_percent": 13}}, "host_crystal": {"space_group": "Fd-3m", "primitive_cell_Å": ["0.0000 1.7799 -1.7799", "-1.7799 -1.7799 0.0000", "0.0000 1.7799 1.7799"], "supercell_matrix": [[-3, 0, 3], [-3, 0, -3], [-3, -6, -3]], "nearest_image_Å": 10.7}, "run_times": ["a rough start in PBEsol or PBEsol+U, an HSE06 relaxation, and the couplings in HSE06 and then in the three other methods, in VASP (216 atoms): 3,000 s on 16 vCPUs (AMD EPYC)."]}